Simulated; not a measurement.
{"formula": "Ti12Al3Sn", "space_group": "Pmmm", "property": "Mössbauer parameters", "of": {"nucleus": "119Sn"}, "method": {"name": "r²SCAN", "program": "dft", "known_error": "In our tests its isomer shifts missed 27 measured ones by 0.12 mm/s on average, and its splittings were typically a quarter off, and too large for tin(II)."}, "notes": ["The parameters are for atoms at rest. Velocities are for the γ ray of 23.87 keV. The splitting has the sign of eQVzz, for the excited level's tabulated quadrupole moment Q of −132 mb (Stone, IAEA, INDC(NDS)-0833, 2021).", "The hyperfine field rests on the calculated magnetic order, leaves out its orbital and dipolar parts, and isn't given as a value. At Sb in Pd₂MnSb it was 15% too large (Phys. Rev. C 13, OSTI 7362589).", "The isomer shift is against CaSnO₃ or SnO₂, from the density at the nucleus by a straight line that is fitted to the measured shifts of 27 sites. How well it ranks similar crystals hasn't been tested.", "Spin–orbit coupling is left out, which can move the gradients at and beside Sn. In our tests it moved some heavy elements' by next to nothing, and Bi's in Bi₂Se₃ by over half.", "The gradients are those of the magnetic state, whose order, uneven filling of the orbitals or slight distortion can give a site a gradient or an asymmetry that the structure's symmetry forbids.", "The remaining notes are on the crystal's structure and ground state.", "r²SCAN can give a metal moments that are too large, or that the real one lacks, and can choose the wrong order."], "caution": "The crystal's structure or ground state is in some doubt; see the notes after the results.", "values": {"sites": {"Sn": {"isomer_shift_mm_per_s": 1.51, "quadrupole_splitting_mm_per_s": -0.14, "Vzz_1e21_V_per_m2": 1.71, "asymmetry": 0.27, "Vzz_axis": "along c", "contact_hyperfine_field_T": null}}}, "structure": {"cell": {"a": 5.187, "b": 5.19, "c": 10.336}, "sites": [["Ti", "2i", 0.2517, 0, 0], ["Ti", "2j", 0.2462, 0, 0.5], ["Ti", "2r", 0, 0.5, 0.1244], ["Ti", "2r", 0, 0.5, 0.3721], ["Ti", "4v", 0.5, 0.2478, 0.2442], ["Al", "1f", 0.5, 0.5, 0], ["Al", "2q", 0, 0, 0.2507], ["Sn", "1h", 0.5, 0.5, 0.5]], "relaxed_in": "r²SCAN", "starting_structure": "a calculated one from the Alexandria database"}, "ground_state": {"method": "r²SCAN", "program": "dft", "energy_above_hull_meV_per_atom": 55, "magnetic_order": "ferromagnetic", "kind_of_order_is_decided_in_this_method": false}, "notes_on_the_results": {"notes": ["At Sn the calculation gives a contact hyperfine field of −30.2 T, counted as positive along the crystal's net spin moment.", "By Löwdin's projections, Sn's valence shell holds 1.36 s and 3.49 p electrons, of which the p orbital along the axis of Vzz holds 1.16 electrons, and the two across it 1.16 each on average. These counts move charge from anions to cations, so they compare only between sites with like neighbours, and to about 0.03 electron. In our tests an imbalance of under 0.2 electron followed the gradient poorly. In a few test crystals an s electron was worth about +3.6 mm/s of shift, and a p electron −0.4.", "The remaining notes are on the crystal's structure and ground state.", "The magnetic order is undecided, since the lowest states are too close to rank with confidence."]}, "run_times": {"this_property": ["r²SCAN single point with electric field gradients, 4 runs (16 atoms, spin-polarised): from 27 s (320 k-points) to 3.8 min (648 k-points) on 16 vCPUs, summing to 6.6 min.", "r²SCAN single point, 2 runs (16 atoms, 300 k-points, spin-polarised): 36 s to 1.8 min each on 16 vCPUs (AMD EPYC).", "Together these used 2.4 vCPU-hours."]}}